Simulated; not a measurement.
{"formula": "Na2Ti2Sb2O", "space_group": "I4/mmm", "property": "sound speeds, the Debye temperature, and rough estimates of the thermal conductivity", "method": {"name": "Christoffel's equation for sound, starting from the crystal as relaxed in revTPSS", "program": "VASP 6.6.1", "in_general": "The elastic constants, from strained cells in the ground state's own method, give the speeds and the Debye temperature. Cahill's model gives the conductivity of a glass, and Slack's formula a rough one for the crystal, with no scattering calculated and the anharmonicity guessed from Poisson's ratio. In our test on 51 measured crystals, with r²SCAN's elastic constants, Slack's was typically off by a factor of 2.6, either way. The ground state's own program gives the stresses. Our own scripts fit the elastic constants to them, and apply the published formulas.", "caveats": ["The ground state's runs didn't search the filling of the open d or f shell, so a state of lower energy, perhaps with a gap, may have been missed."]}, "values": {"longitudinal_sound_speed_of_a_polycrystal_in_km/s": null, "shear_sound_speed_of_a_polycrystal_in_km/s": null, "Debye_mean_of_the_sound_speeds_in_km/s": null, "highest_sound_speed_in_any_direction_in_km/s": null, "lowest_sound_speed_in_any_direction_in_km/s": null, "acoustic_impedance_of_a_polycrystal_in_MRayl": null, "Debye_temperature_from_the_elastic_constants_in_K": null, "least_lattice_thermal_conductivity_at_300_K_by_Cahill's_model_in_W/(m_K)": null, "lattice_thermal_conductivity_at_300_K_by_Slack's_formula_in_W/(m_K)": null}, "structure": {"cell": {"a": 4.125, "c": 16.846}, "sites": [["Na", "4e", 0, 0, 0.1822], ["Ti", "4c", 0, 0.5, 0], ["Sb", "4e", 0, 0, 0.3796], ["O", "2a", 0, 0, 0]], "relaxed_in": "revTPSS", "starting_structure": "a measured one from the Crystallography Open Database"}, "notes_on_the_results": {"notes": ["Sound, from the elastic constants by VASP's revTPSS: not settled, since a strained cell's calculation failed."]}, "run_times": {"this_calculation": ["The learned potential PET-OMat, finite-difference Hessian to precondition DFT's relaxation (7 atoms): 9 s on 4 vCPUs (AMD EPYC).", "VASP, revTPSS relaxation in a fixed cell for the elastic constants, unfinished (7 atoms, 17×17×17 k-mesh, spin-polarised): 10 h on 32 vCPUs (AMD EPYC).", "Together these used 320 vCPU-hours."]}}